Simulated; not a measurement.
{"formula": "Sn2O3", "space_group": "R-3", "property": "Seebeck coefficient against doping and temperature", "of": {"carriers": "electrons"}, "method": {"name": "Boltzmann equation at a constant relaxation time, on HSE06's bands with spin–orbit coupling, as our own script fitted them to its levels and r²SCAN's", "program": "The DFT code and BoltzTraP2 26.3.1", "known_error": "In our only tests with gaps over 1 eV in r²SCAN, on three oxides and TiCoSb, whose gaps reach 2.2 eV, it fell short of all 14 measured coefficients, typically by a third."}, "notes": ["BoltzTraP2 interpolated the bands from 475 k-points that symmetry leaves distinct, and misses further points near the edges by about 1 meV.", "Each mass is that of one parabolic band with as many electrons and the same conductivity or Seebeck coefficient.", "The values without an axis are for grains of all orientations side by side.", "While one sign of carrier conducts, the coefficient depends on how the relaxation time changes with energy, and not on its length. The second set of values has scattering in proportion to the density of states, which in doped crystals missed measurements by more, nearly always falling short, and sometimes had the wrong sign.", "Doping only moves the Fermi level in the static crystal's bands, which is crude at 10²¹ per cm³. Phonon drag and polarons are left out, and whether the crystal can be so doped or so heated isn't calculated.", "The remaining notes are on the crystal's structure and ground state.", "The gap in r²SCAN+rVV10 is typically 20 to 30% too narrow, by our tests."], "caution": "Some of these results are doubtful; see the notes after them.", "structure": {"cell": {"a": 5.314, "c": 20.602}, "sites": [["Sn", "6c", 0, 0, 0.1072], ["Sn", "6c", 0, 0, 0.3331], ["O", "18f", 0.0009, 0.3472, 0.0541]], "relaxed_in": "r²SCAN+rVV10", "starting_structure": "a calculated one from the Open Quantum Materials Database"}, "values": {"net_doping_per_cm3": [1e+18, 1e+19, 1e+20, 1e+21], "seebeck_coefficient_microvolt_per_K": {"300 K": [-692, -494, -298, -114], "600 K": [-760, -561, -363, -167], "900 K": [-791, -592, -394, -195]}, "seebeck_coefficient_with_scattering_by_density_of_states_microvolt_per_K": {"300 K": [-645, -448, -258, -100], "600 K": [-737, -539, -342, -155], "900 K": [-781, -583, -385, -192]}, "seebeck_coefficient_by_axis_microvolt_per_K": {"a": {"300 K": [-685, -487, -291, -109], "600 K": [-753, -555, -357, -161], "900 K": [-784, -586, -387, -189]}, "c": {"300 K": [-717, -518, -321, -127], "600 K": [-778, -580, -381, -183], "900 K": [-807, -609, -410, -210]}}, "conductivity_over_relaxation_time_1e18_per_ohm_m_s": {"300 K": [0.027, 0.27, 2.7, 26], "600 K": [0.025, 0.25, 2.5, 24], "900 K": [0.023, 0.23, 2.3, 22]}, "conductivity_over_relaxation_time_by_axis_1e18_per_ohm_m_s": {"a": {"300 K": [0.032, 0.31, 3.1, 29], "600 K": [0.028, 0.28, 2.8, 26], "900 K": [0.025, 0.25, 2.5, 24]}, "c": {"300 K": [0.017, 0.17, 1.8, 20], "600 K": [0.019, 0.19, 1.9, 20], "900 K": [0.019, 0.19, 1.9, 20]}}, "fermi_level_above_the_conduction_band_bottom_eV": {"300 K": [-0.14, -0.08, -0.02, 0.07], "600 K": [-0.34, -0.22, -0.1, 0.05], "900 K": [-0.55, -0.37, -0.19, 0.01]}, "conductivity_mass_in_electron_masses": {"300 K": [1.1, 1.1, 1.1, 1.1], "600 K": [1.1, 1.1, 1.1, 1.2], "900 K": [1.2, 1.2, 1.2, 1.3]}, "seebeck_mass_in_electron_masses": {"300 K": [4.7, 4.7, 4.6, 4.2], "600 K": [3.9, 3.9, 3.9, 3.6], "900 K": [3.3, 3.3, 3.3, 3.1]}, "highest_power_factor_over_relaxation_time_1e10_W_per_m_K2_s": {"300 K": 36, "600 K": 67, "900 K": 85}, "doping_at_that_power_factor_per_cm3": {"300 K": 5e+20, "600 K": 9e+20, "900 K": 1e+21}, "seebeck_coefficient_at_that_power_factor_microvolt_per_K": {"300 K": -160, "600 K": -174, "900 K": -195}, "gap_of_these_bands_eV": 3.2}, "ground_state": {"method": "r²SCAN+rVV10", "program": "dft", "energy_above_hull_meV_per_atom": 85, "magnetic_order": "none"}, "notes_on_the_results": {"notes": ["The bands are r²SCAN's, corrected by a fit to HSE06's own levels at 44 k-points. Near the edges the fit misses a point that is left out of it by about 1 meV, on average.", "The bands have a gap of 3.20 eV, against a gap of 2.72 eV in r²SCAN with spin–orbit coupling.", "Within 0.3 eV of their bottom, the conduction bands have minima at a point near k = (0.33, 0.26, 0.39) (6 valleys) and at a point near k = (0.23, −0.01, 1.38) (one valley, 0.03 eV higher). Here k is in the reciprocal axes of the conventional cell. Valleys with a barrier of under 15 meV between them count as one.", "The highest power factor is sought among the dopings of 10¹⁷ to 10²¹ per cm³ that give the coefficient the carriers' own sign, and leave the Fermi level within 0.5 eV of the gap. At 900 K it is still rising at one of those limits.", "The remaining notes are on the crystal's structure and ground state.", "Only estimates put some other structures of this formula higher, so one may still be lower. They rest partly on a stored DFT result in the DFT code's r²SCAN, shifted by a fit to the scale of the DFT code's r²SCAN+rVV10, and partly on a structure that a learned potential relaxed, and DFT didn't."]}, "run_times": {"this_property": ["r²SCAN single point, 2 runs (10 atoms): 5 s (81 k-points) and 8 s (245 k-points) on 4 vCPUs (Intel Xeon).", "r²SCAN single point with band energies, 3 runs (10 atoms, 81 k-points): from 7 s (bands at 33 k-points) to 9 s (bands at 69 k-points) on 4 vCPUs (AMD EPYC), summing to 23 s.", "r²SCAN+SOC single point with band energies, 6 runs (10 atoms, 81 k-points): from 6 s (bands at 5 k-points) to 28 s (bands at 138 k-points) on 16 vCPUs (AMD EPYC), summing to 1.7 min.", "Gaussian-process model of a hybrid's correction to the bands, 3 runs: 1 s each on 4 vCPUs (Intel Xeon), summing to 3 s.", "HSE06+SOC single point with band energies, 2 runs (10 atoms, 25 k-points, light settings): 79 s (bands at 17 k-points) and 94 s (bands at 22 k-points) on 16 vCPUs (AMD EPYC).", "BoltzTraP2, band interpolation and Boltzmann transport (10 atoms, 3 bands, 475 irreducible k-points): 5 s on 4 vCPUs (Intel Xeon).", "BoltzTraP2, band interpolation and search for valleys (10 atoms, 3 bands, 475 irreducible k-points): 4 s on 4 vCPUs (Intel Xeon).", "Together these used 77 vCPU-minutes."]}}